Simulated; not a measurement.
{"formula": "Hg2RuBr8", "space_group": "P-1", "property": "altermagnetism and spin splitting", "method": {"name": "r²SCAN+rVV10", "program": "dft", "known_error": "Its classing of a given order agreed with a second analysis for all 137 antiferromagnets in our tests, so it is as sure as the calculated order and structure."}, "notes": ["These values belong to the calculated collinear order, which may well not be the real one, and another order would have others.", "The values leave out spin–orbit coupling.", "The remaining notes are on the crystal's structure and ground state.", "Without a U, the gap in r²SCAN+rVV10 of a compound with moments on an open d shell can be several times too narrow.", "The magnetic orders were compared without spin–orbit coupling, which is strong on Ru, and can change which is lowest.", "r²SCAN+rVV10 can choose the wrong magnetic order, or give one to a crystal that really has none."], "structure": {"cell": {"a": 6.757, "b": 7.156, "c": 7.399, "alpha": 113.19, "beta": 90.44, "gamma": 90.16}, "sites": [["Hg", "2i", 0.476, 0.7268, 0.7218], ["Ru", "1a", 0, 0, 0], ["Br", "2i", 0.1412, 0.6529, 0.8947], ["Br", "2i", 0.1565, 0.0971, 0.3268], ["Br", "2i", 0.2977, 0.1144, 0.8721], ["Br", "2i", 0.3519, 0.6298, 0.3436]], "relaxed_in": "r²SCAN+rVV10", "starting_structure": "a calculated one from the Alexandria database"}, "values": {"is_altermagnet": false, "largest_spin_moment_within_a_sphere_μB": 1.29}, "ground_state": {"method": "r²SCAN+rVV10", "program": "dft", "energy_above_hull_meV_per_atom": 19, "magnetic_order": "antiferromagnetic"}, "notes_on_the_results": {"notes": ["In the calculated order, spins are parallel out to 6.76 Å, and opposed in all of the Ru–Ru pairs at 7.16 Å and in none at 7.40 Å. The real crystal's pattern can be another.", "It isn't an altermagnet, since a translation takes one spin's atoms to the other's, which makes the two spins' bands the same at every k-point. None of the orders that were searched is one.", "The remaining notes are on the crystal's structure and ground state.", "The crystal's relaxation began in space group C2/m with 11 atoms in the primitive cell, and didn't keep that symmetry."]}}